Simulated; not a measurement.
{"formula": "Cu6AlO8Cl", "space_group": "R-3m", "property": "electric field gradients and quadrupole couplings", "method": {"name": "r²SCAN", "program": "dft", "known_error": "In our tests on 74 crystals, none a known magnet or with a U, 83 quadrupole couplings lay typically 10% from the measured ones, but small ones can be far off, and in four salts with nearly degenerate d orbitals Fe's Mössbauer splittings were mostly 1.6 to 3 times too large."}, "notes": ["The gradients are for atoms at rest. Vzz is the tensor's principal value of largest size. A coupling is the size of eQVzz/h, for the isotope's tabulated quadrupole moment Q (Stone, IAEA, INDC(NDS)-0833, 2021). A site's number counts its element's sites in the structure's order.", "The gradients are those of the magnetic state, whose order, uneven filling of the orbitals or slight distortion can give a site a gradient or an asymmetry that the structure's symmetry forbids. Where it makes a site's atoms differ, the largest is given. An NQR line leaves out the hyperfine field of that order, which would split it.", "The remaining notes are on the crystal's structure and ground state.", "Without a U, r²SCAN can turn an insulating oxide or halide with moments into a metal.", "r²SCAN can give a metal moments that are too large, or that the real one lacks, and can choose the wrong order."], "caution": "Some of these results are doubtful; see the notes after them.", "structure": {"cell": {"a": 6.163, "c": 16.261}, "sites": [["Cu", "9d", 0.5, 0, 0.5], ["Cu", "9e", 0.5, 0, 0], ["Al", "3a", 0, 0, 0], ["Cl", "3b", 0, 0, 0.5], ["O", "6c", 0, 0, 0.153], ["O", "18h", 0.1618, 0.8382, 0.7177]], "relaxed_in": "r²SCAN", "starting_structure": "a calculated one, made by putting other elements into a structure from the Materials Project or the Crystallography Open Database and relaxing it with the learned potential PET-OMat"}, "values": {"sites": {"Cu1": {"Vzz_1e21_V_per_m2": -6.56, "asymmetry": 0.23, "Vzz_axis": "at right angles to c", "isotope": "63Cu", "quadrupole_coupling_size_MHz": 34.9, "highest_NQR_line_MHz": 17.6}, "Cu2": {"Vzz_1e21_V_per_m2": -5.49, "asymmetry": 0.49, "Vzz_axis": "at 90° to its shortest bond (to O)", "isotope": "63Cu", "quadrupole_coupling_size_MHz": 29.2, "highest_NQR_line_MHz": 15.2}, "Al": {"Vzz_1e21_V_per_m2": 2.36, "asymmetry": 0.0, "isotope": "27Al", "quadrupole_coupling_size_MHz": 8.38, "highest_NQR_line_MHz": 2.51}, "Cl": {"Vzz_1e21_V_per_m2": 0.6, "asymmetry": 0.0, "isotope": "35Cl", "quadrupole_coupling_size_MHz": 1.19, "highest_NQR_line_MHz": 0.597}, "O1": {"Vzz_1e21_V_per_m2": -13.8, "asymmetry": 0.0, "isotope": "17O", "quadrupole_coupling_size_MHz": 8.56, "highest_NQR_line_MHz": 2.57}, "O2": {"Vzz_1e21_V_per_m2": 4.9, "asymmetry": 0.9, "isotope": "17O", "quadrupole_coupling_size_MHz": 3.03, "highest_NQR_line_MHz": 0.815}}}, "ground_state": {"method": "r²SCAN", "program": "dft", "energy_above_hull_meV_per_atom": 27, "magnetic_order": "ferromagnetic", "kind_of_order_is_decided_in_this_method": false}, "notes_on_the_results": {"notes": ["By Löwdin's projections, Cu1's d orbitals hold 9.20 electrons, and dxy + dx²−y² − (dxz + dyz)/2 − dz² is −0.61, with z along the axis of Vzz; Cu2's d orbitals hold 9.30 electrons, and dxy + dx²−y² − (dxz + dyz)/2 − dz² is −0.54, with z along the axis of Vzz. These counts move charge from anions to cations, so they compare only between sites with like neighbours, and to about 0.03 electron. A positive imbalance makes Vzz more positive, but uneven p orbitals, which aren't counted, often outweigh it.", "At Al, Cl, O1 and O2, a coarser mesh of k-points may change the gradient by up to a quarter, or by 0.04 × 10²¹ V/m² where it is small.", "Where the asymmetry is near 1, Vzz's sign and axis say little.", "The remaining notes are on the crystal's structure and ground state.", "The crystal's relaxation began in space group Fm-3m with 16 atoms in the primitive cell, and didn't keep that symmetry.", "The magnetic order is undecided, since the lowest states are too close to rank with confidence."]}, "run_times": {"this_property": ["r²SCAN single point with electric field gradients, 2 runs (32 atoms, spin-polarised): 68 s (196 k-points) and 5.7 min (338 k-points) on 16 vCPUs.", "r²SCAN single point (32 atoms, 256 k-points, spin-polarised): 3.9 min on 16 vCPUs (Intel Xeon).", "Together these used 2.9 vCPU-hours."]}}